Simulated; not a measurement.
{"formula": "Fe2Cl3F", "space_group": "C2/m", "property": "band gap", "method": {"name": "HSE06, without phonons or spin–orbit coupling", "program": "dft", "known_error": "In our tests on 44 magnetic insulators of 3d metals, HSE06 missed the measured gap, mostly an edge of absorption, by 0.7 eV on average, and was usually too wide."}, "notes": ["Whether the gap is direct is judged in the zone of the magnetic cell, which is twice as large as the crystal's primitive cell and folds its bands.", "Excitations within a partly filled d shell can absorb light far below this gap.", "The remaining notes are on the crystal's structure and ground state.", "r²SCAN+U+rVV10 can choose the wrong magnetic order, or give one to a crystal that really has none."], "caution": "Some of these results are doubtful; see the notes after them.", "values": {"band_gap_eV": 3.66, "gap_type": "indirect", "least_direct_gap_eV": 3.7, "sizes_of_the_largest_moments_within_atomic_spheres_μB": {"Fe": 3.5, "F": 0.1}}, "structure": {"cell": {"a": 15.588, "b": 3.539, "c": 11.551, "beta": 126.31}, "sites": [["Fe", "4i", 0.2238, 0, 0.3527], ["Fe", "4i", 0.274, 0, 0.8909], ["Cl", "4i", 0.1304, 0, 0.919], ["Cl", "4i", 0.146, 0, 0.4838], ["Cl", "4i", 0.3936, 0, 0.8176], ["F", "4i", 0.2852, 0, 0.2364]], "relaxed_in": "r²SCAN+U+rVV10 (U = 2.5 eV on Fe)", "starting_structure": "a calculated one from the Alexandria database"}, "ground_state": {"method": "r²SCAN+U+rVV10", "program": "dft", "energy_above_hull_meV_per_atom": 46, "band_gap_eV": 3.07, "magnetic_order": "antiferromagnetic"}, "notes_on_the_results": {"notes": ["HSE06's state is the lower of two that were found with the d or f orbitals filled differently, by 12 meV per atom."]}, "run_times": {"this_property": ["HSE06 single point with band energies, 2 runs (24 atoms, 12 k-points, bands at 5 k-points, spin-polarised): 2.1 to 2.2 min each on 16 vCPUs (Intel Xeon).", "PBEsol+U single point, 2 runs (24 atoms, 12 k-points, spin-polarised): 21 to 45 s each on 4 vCPUs (Intel Xeon).", "PBEsol+U search for the lowest filling of the orbitals (24 atoms, 12 k-points, spin-polarised, light settings): 16 min on 4 vCPUs (Intel Xeon).", "Together these used 2.3 vCPU-hours."]}}